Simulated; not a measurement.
{"formula": "Cs4AgAuO", "space_group": "P2_1/m", "property": "Bader charges", "method": {"name": "r²SCAN, with Bader's analysis of the density", "program": "our DFT code", "known_error": "In our tests on over 100 crystals, our DFT code's and VASP's mean charges of an element differed by 0.01 e in the median, and by about 0.3 e at most, in perchlorates, where our DFT code's match a calculation with all the electrons."}, "notes": ["A Bader charge is not an oxidation state: in a salt it's usually smaller, and in an alloy it also counts how the atoms share the space.", "Our own script averages the atoms' charges, and gives any maximum of the density on a bond between two like atoms of a non-metal or metalloid to those atoms.", "The values leave out spin–orbit coupling.", "The remaining notes are on the crystal's structure and ground state.", "r²SCAN puts Cu's and Ag's filled d levels too high, so such a compound's gap is typically 0.6 to 1.1 eV too narrow, and can close."], "caution": "The crystal's structure or ground state is in some doubt; see the notes after the results.", "values": {"mean_charges_e": {"Cs": 0.74, "Ag": -0.75, "Au": -0.79, "O": -1.41}, "mean_basin_volumes_Å3": {"Cs": 44.9, "Ag": 62.8, "Au": 51.2, "O": 21.9}}, "structure": {"cell": {"a": 7.506, "b": 8.063, "c": 11.328, "beta": 112.38}, "sites": [["Cs", "2e", 0.1323, 0.25, 0.4578], ["Cs", "2e", 0.0861, 0.25, 0.8397], ["Cs", "4f", 0.5398, -0.0008, 0.7679], ["Ag", "2e", 0.8173, 0.25, 0.0888], ["Au", "2e", 0.6796, 0.25, 0.5302], ["O", "2e", 0.3064, 0.25, 0.7103]], "relaxed_in": "r²SCAN", "starting_structure": "a calculated one from the Alexandria database"}, "ground_state": {"method": "r²SCAN", "program": "our DFT code", "energy_above_hull_meV_per_atom": 93, "magnetic_order": "none"}, "notes_on_the_results": {"notes": ["The remaining notes are on the crystal's structure and ground state.", "The crystal's relaxation moved far from the starting structure."]}, "run_times": {"this_property": ["Our DFT code, r²SCAN single point with Bader charges (14 atoms, 72 k-points): 12 s on 16 vCPUs (Intel Xeon)."]}}